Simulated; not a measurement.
{"material": "amorphous SiO₂/largely crystalline HfO₂ with an oxide layer of 50% Gd and 50% La", "family": "dipole layers between amorphous silica and largely crystalline hafnia", "design": {"dopant": "La", "codopant": "Gd", "share": 50}, "added_cations_1e14_per_cm2": {"Gd": 3.63, "La": 3.63}, "method": "Learned potentials made this structure. NEP89 quenched the two films, and PET-MAD relaxed them, and then, with every mass set to 25 u, melted the middle of the stack at 5000 K, held it at 3200 K for 4.5 ps, cooled it to 1400 K in 9 ps and then to 100 K, and relaxed it. r²SCAN in VASP at 420 eV (PAW, Γ point, dipole correction) then relaxed it for up to 12 steps, towards 0.12 eV/Å. Atoms tagged 0 stayed where the potentials put them, and those tagged 2 moved as one body. A threshold shift is the vacuum step of a blank, which is the same stack with a layer of HfO₂, less this stack's. The learned potential is poor for open 4f shells, so it melted Y in place of Gd, and only the DFT relaxation tells the two apart. There Gd is trivalent, with its 4f electrons held in the core, so their levels are left out of the gap. Our DFT code has no PAW file of Eu, Gd or Yb with 4f in the core, so VASP calculated these cells. The undoped ones are our DFT code's.", "check_against_measurements": "This method missed its check: for six elements, differences between mean shifts were 0.32 V off, where 0.25 was allowed and predicting no change gives 0.44. That supports a large change's direction, and not its size. The other quantities are unchecked. Measured with Gd alone, in other stacks: about −0.35 V from a cap of unknown dose, though +0.11 V without the gate's silicon overlayer (Caraveo-Frescas et al., Applied Physics Letters, 2012).", "limits": "There is no silicon channel, gate metal or fixed charge, and the layer was put at the interface by hand. The potentials have no explicit long-range electrostatics. PET-MAD's energies favour large dipoles more than r²SCAN's do, so it probably exaggerates differences between layers. The slab's free faces can set its gap. The melt's height is fixed by an assumed volume for each oxide, which the added thickness mostly repeats.", "note": "This is one small glass. Its step scatters from glass to glass by 0.6 to 1.2 V, depending on the layer, so only the mean of many is a prediction. A state's shares are of its weight inside VASP's PAW spheres, and another division would give other shares.", "zero_of_the_shifts": "The blank only adds HfO₂ to HfO₂, which should shift nothing, yet its vacuum step lies 0.26 ± 0.05 V from that of the stack with no layer, for an unknown cause. So the zero of these shifts is unsure by about that much, and those from the blank were mostly more negative than the measured ones.", "threshold_shift_of_all_cells_V": {"mean": -0.617, "standard_error": 0.077, "cells": 128, "mean_from_the_stack_with_no_layer": -0.352}, "r2SCAN": {"vacuum_step_hafnia_less_silica_eV": -1.542, "slab_gap_eV": 4.248, "highest_filled_state_shares": {"Si": 0.01, "O": 0.91, "Hf": 0.02, "La": 0.01, "Gd": 0.05}, "lowest_empty_state_shares": {"Si": 0.0, "O": 0.14, "Hf": 0.86, "La": 0.0, "Gd": 0.0}, "threshold_shift_V": -0.39, "largest_force_left_eV_per_angstrom": 0.293, "dopants": {"Gd": {"effective_coordination_number": 5.0, "oxygen_bond_angstrom": 2.274, "share_of_its_oxygens_on_Si": 0.32, "share_of_its_oxygens_on_Hf": 0.63}, "La": {"effective_coordination_number": 5.73, "oxygen_bond_angstrom": 2.429, "share_of_its_oxygens_on_Si": 0.33, "share_of_its_oxygens_on_Hf": 0.67}}, "Si_O_Si_bridges": 43, "oxygens_on_one_Si": 10, "O_O_bonds": 0}, "structure_from_the_learned_potentials": {"cell_angstrom": [10.5, 10.5, 29.0], "elements": "Si O O O O Si Si O O O Si O Si O O Si Si O Si Si O O O O O O O Si O O Si O O O O O O O Si O Si Si O O Si O Si O O O O Si O O O O Si O O O Si O O Si O O Si O O Si Si Si O Hf Hf O O O O O O O O Hf O Hf O O O O O Hf O Hf O Hf O O O O O Hf Hf O O Hf Hf O O O O O Hf Hf O O O O Hf Hf O O O O Hf Hf O O O O Hf Hf O O Hf Hf O Hf Hf O O O Hf O O O O O La O Gd O O La Gd O La Gd La O O O O Gd", "tags": "00000101101101110010101010110010110000110110010101101101111000011010010022122212111111222121212112212111221211122211112212211211122222211221221111111111111111111111", "positions_angstrom": [[2.89, 8.423, 5.616], [7.888, 6.806, 5.964], [8.286, 2.009, 6.943], [9.665, 8.575, 5.468], [4.387, 8.602, 5.041], [7.799, 1.6, 11.544], [6.776, 9.222, 8.498], [2.706, 4.189, 10.801], [7.503, 5.766, 12.44], [8.072, 8.752, 7.634], [8.698, 6.839, 12.153], [9.058, 6.901, 10.545], [1.938, 3.24, 6.683], [7.074, 0.342, 8.815], [7.895, 3.028, 12.36], [9.375, 5.547, 9.691], [1.843, 8.073, 8.157], [3.144, 2.26, 6.204], [7.192, 9.394, 13.141], [1.388, 6.0, 6.158], [2.853, 1.147, 12.523], [4.971, 0.527, 5.451], [2.076, 6.438, 12.26], [1.742, 9.541, 5.259], [8.461, 4.41, 10.379], [8.966, 5.626, 8.153], [7.452, 0.387, 12.536], [7.309, 4.378, 11.552], [0.643, 9.047, 7.616], [0.4, 2.81, 6.379], [0.109, 1.32, 10.048], [2.182, 4.626, 5.92], [4.127, 7.421, 11.145], [5.791, 4.45, 11.145], [7.006, 9.18, 5.206], [5.868, 2.868, 5.895], [1.496, 6.551, 7.689], [10.315, 5.756, 5.86], [2.479, 7.64, 11.296], [6.175, 8.522, 9.816], [8.16, 8.385, 6.039], [2.582, 10.488, 11.487], [2.114, 9.016, 12.143], [10.125, 0.452, 5.988], [8.85, 5.644, 6.529], [0.614, 2.793, 10.501], [0.329, 9.528, 6.078], [1.982, 7.96, 9.761], [4.987, 1.571, 7.955], [9.204, 1.141, 10.838], [9.019, 0.994, 15.806], [9.874, 1.693, 6.96], [1.338, 0.32, 10.436], [4.002, 9.999, 10.713], [2.157, 7.042, 5.181], [5.822, 8.897, 12.404], [5.058, 8.775, 10.996], [0.452, 5.187, 9.827], [7.106, 9.369, 14.721], [5.635, 9.435, 7.371], [4.702, 1.822, 6.362], [6.578, 3.609, 8.257], [3.113, 8.473, 7.233], [0.078, 1.012, 15.35], [9.948, 6.218, 12.95], [1.97, 3.516, 8.268], [1.528, 3.953, 9.77], [10.328, 1.296, 8.445], [8.047, 4.34, 6.065], [6.323, 1.846, 8.889], [7.188, 3.207, 6.787], [5.518, 9.542, 5.757], [3.473, 2.165, 22.132], [10.472, 0.694, 23.525], [1.587, 7.438, 18.511], [6.968, 2.164, 22.136], [5.217, 4.652, 23.901], [5.223, 7.093, 23.952], [0.393, 9.146, 18.047], [5.224, 9.901, 23.898], [5.233, 2.214, 16.493], [0.132, 3.838, 18.037], [8.734, 8.736, 20.349], [3.66, 9.842, 19.801], [5.218, 8.617, 20.283], [0.112, 4.878, 19.842], [10.469, 4.692, 21.944], [10.467, 7.416, 22.139], [10.478, 9.943, 21.94], [1.909, 7.838, 16.304], [1.725, 9.898, 23.895], [2.6, 4.984, 15.958], [3.47, 4.693, 21.946], [3.425, 4.929, 19.845], [10.47, 2.167, 22.138], [6.85, 4.665, 19.725], [1.722, 8.943, 20.232], [3.471, 7.413, 22.142], [8.718, 4.652, 23.9], [1.671, 3.546, 20.229], [6.975, 7.412, 22.133], [2.12, 9.86, 16.708], [6.016, 3.757, 15.545], [2.865, 5.889, 17.888], [1.725, 1.84, 23.948], [3.473, 0.694, 23.523], [5.001, 2.168, 18.501], [8.716, 7.096, 23.959], [6.838, 8.762, 17.885], [0.584, 2.094, 14.286], [8.471, 0.211, 18.745], [3.477, 9.938, 21.941], [6.971, 5.946, 23.528], [8.719, 3.282, 22.427], [5.166, 3.437, 20.333], [9.256, 7.532, 15.749], [7.977, 3.98, 15.92], [2.41, 3.126, 16.34], [6.97, 0.696, 23.527], [8.72, 8.532, 22.424], [8.77, 3.939, 20.191], [1.718, 4.648, 23.9], [8.724, 9.905, 23.892], [5.452, 0.516, 19.535], [1.688, 2.439, 18.265], [1.72, 8.529, 22.424], [2.716, 4.307, 13.957], [3.052, 0.82, 18.464], [0.33, 1.349, 19.377], [5.218, 1.845, 23.954], [5.22, 3.284, 22.426], [5.224, 8.53, 22.425], [1.714, 7.09, 23.954], [6.971, 9.942, 21.943], [10.466, 5.944, 23.53], [7.004, 9.593, 19.672], [3.483, 3.436, 18.512], [1.721, 3.282, 22.424], [3.468, 5.944, 23.531], [3.336, 0.059, 15.458], [8.718, 1.845, 23.954], [6.972, 4.69, 21.945], [10.3, 10.009, 19.738], [5.146, 5.912, 19.602], [0.88, 1.169, 16.808], [1.793, 6.16, 20.168], [0.505, 9.943, 15.13], [10.325, 6.412, 18.544], [0.603, 4.15, 13.092], [7.387, 5.786, 18.172], [8.42, 9.367, 16.409], [8.393, 8.357, 12.644], [6.593, 1.995, 10.485], [5.301, 7.042, 17.611], [3.353, 1.982, 14.488], [5.16, 3.32, 13.862], [0.653, 7.728, 14.328], [4.068, 4.914, 12.239], [8.832, 2.303, 17.796], [0.712, 5.409, 15.369], [6.778, 3.096, 18.449], [4.773, 5.291, 15.96], [3.356, 8.704, 18.181], [9.249, 5.646, 16.704]]}, "structure_after_r2SCAN": {"cell_angstrom": [10.5, 10.5, 29.0], "elements": "Si O O O O Si Si O O O Si O Si O O Si Si O Si Si O O O O O O O Si O O Si O O O O O O O Si O Si Si O O Si O Si O O O O Si O O O O Si O O O Si O O Si O O Si O O Si Si Si O Hf Hf O O O O O O O O Hf O Hf O O O O O Hf O Hf O Hf O O O O O Hf Hf O O Hf Hf O O O O O Hf Hf O O O O Hf Hf O O O O Hf Hf O O O O Hf Hf O O Hf Hf O Hf Hf O O O Hf O O O O O La O Gd O O La Gd O La Gd La O O O O Gd", "tags": "00000101101101110010101010110010110000110110010101101101111000011010010022122212111111222121212112212111221211122211112212211211122222211221221111111111111111111111", "positions_angstrom": [[2.89, 8.423, 5.616], [7.888, 6.806, 5.964], [8.286, 2.009, 6.943], [9.665, 8.575, 5.468], [4.387, 8.602, 5.041], [7.79, 1.701, 11.535], [6.776, 9.222, 8.498], [2.684, 4.38, 10.771], [7.332, 5.899, 12.309], [8.072, 8.752, 7.634], [8.55, 6.972, 12.058], [8.986, 7.017, 10.462], [1.938, 3.24, 6.683], [7.071, 0.341, 8.817], [7.836, 3.142, 12.314], [9.382, 5.645, 9.68], [1.843, 8.073, 8.157], [3.144, 2.26, 6.204], [7.081, 9.539, 13.089], [1.388, 6.0, 6.158], [3.042, 1.365, 12.315], [4.971, 0.527, 5.451], [1.958, 6.676, 12.227], [1.742, 9.541, 5.259], [8.537, 4.495, 10.418], [8.966, 5.626, 8.153], [7.434, 0.526, 12.556], [7.27, 4.455, 11.461], [0.643, 9.047, 7.616], [0.4, 2.81, 6.379], [0.101, 1.416, 10.04], [2.182, 4.626, 5.92], [4.102, 7.538, 11.113], [5.822, 4.502, 10.833], [7.006, 9.18, 5.206], [5.868, 2.868, 5.895], [1.496, 6.551, 7.689], [10.315, 5.756, 5.86], [2.464, 7.822, 11.267], [6.178, 8.522, 9.814], [8.16, 8.385, 6.039], [2.661, 10.674, 11.363], [2.208, 9.227, 12.092], [10.125, 0.452, 5.988], [8.85, 5.644, 6.529], [0.606, 2.903, 10.452], [0.329, 9.528, 6.078], [1.952, 8.049, 9.748], [4.987, 1.571, 7.955], [9.206, 1.242, 10.848], [8.981, 1.383, 15.475], [9.874, 1.693, 6.96], [1.348, 0.44, 10.404], [3.997, 10.093, 10.51], [2.157, 7.042, 5.181], [5.687, 9.118, 12.354], [5.031, 8.897, 10.916], [0.463, 5.301, 9.828], [6.991, 9.489, 14.661], [5.635, 9.435, 7.371], [4.702, 1.822, 6.362], [6.578, 3.609, 8.257], [3.113, 8.473, 7.233], [0.043, 1.403, 15.016], [9.784, 6.396, 12.893], [1.97, 3.516, 8.268], [1.532, 4.05, 9.732], [10.328, 1.296, 8.445], [8.047, 4.34, 6.065], [6.323, 1.852, 8.88], [7.188, 3.207, 6.787], [5.518, 9.542, 5.757], [3.402, 2.703, 21.753], [10.401, 1.232, 23.146], [1.507, 7.902, 18.17], [6.898, 2.702, 21.758], [5.147, 5.19, 23.523], [5.153, 7.631, 23.574], [0.281, 9.596, 17.714], [5.154, 10.439, 23.519], [5.125, 2.619, 16.163], [0.094, 4.293, 17.692], [8.662, 9.242, 20.002], [3.592, 10.335, 19.452], [5.143, 9.134, 19.944], [0.054, 5.341, 19.479], [10.399, 5.23, 21.566], [10.396, 7.954, 21.761], [10.407, 10.482, 21.562], [1.834, 8.282, 16.029], [1.654, 10.437, 23.517], [2.637, 5.322, 15.698], [3.399, 5.231, 21.567], [3.363, 5.43, 19.47], [10.4, 2.705, 21.76], [6.778, 5.153, 19.319], [1.645, 9.445, 19.879], [3.4, 7.952, 21.763], [8.648, 5.19, 23.522], [1.619, 4.031, 19.875], [6.904, 7.95, 21.755], [2.049, 10.288, 16.388], [6.052, 4.176, 15.359], [2.833, 6.38, 17.561], [1.654, 2.378, 23.569], [3.402, 1.232, 23.144], [4.909, 2.655, 18.172], [8.646, 7.634, 23.581], [6.772, 9.196, 17.634], [0.562, 2.453, 13.934], [8.394, 0.682, 18.417], [3.406, 10.476, 21.562], [6.9, 6.484, 23.15], [8.648, 3.82, 22.048], [5.11, 3.924, 19.957], [9.266, 7.948, 15.456], [8.008, 4.313, 15.604], [2.347, 3.47, 16.035], [6.899, 1.234, 23.149], [8.649, 9.07, 22.046], [8.692, 4.432, 19.807], [1.647, 5.186, 23.522], [8.654, 10.443, 23.514], [5.385, 1.005, 19.171], [1.628, 2.882, 17.928], [1.649, 9.068, 22.046], [2.833, 4.618, 13.772], [2.993, 1.328, 18.184], [0.241, 1.818, 19.02], [5.148, 2.383, 23.576], [5.149, 3.822, 22.048], [5.153, 9.068, 22.047], [1.644, 7.629, 23.575], [6.9, 10.48, 21.565], [10.395, 6.482, 23.151], [6.922, 10.106, 19.357], [3.412, 3.942, 18.139], [1.651, 3.82, 22.046], [3.397, 6.482, 23.153], [3.379, 0.4, 15.244], [8.648, 2.383, 23.575], [6.901, 5.228, 21.567], [10.231, 10.488, 19.399], [5.093, 6.39, 19.246], [0.826, 1.581, 16.484], [1.728, 6.634, 19.808], [0.505, 10.349, 14.788], [10.264, 6.867, 18.204], [0.698, 4.508, 12.849], [7.312, 6.236, 17.762], [8.455, 9.767, 16.258], [8.22, 8.492, 12.502], [6.57, 1.999, 10.472], [5.233, 7.548, 17.246], [3.507, 2.328, 14.257], [5.314, 3.766, 13.633], [0.597, 8.077, 14.062], [4.231, 5.176, 12.062], [8.783, 2.75, 17.449], [0.798, 5.812, 15.107], [6.668, 3.611, 18.001], [4.786, 5.711, 15.692], [3.276, 9.184, 17.866], [9.269, 6.02, 16.333]]}, "run_times": ["melt and quench of 2 cells with the learned potential PET-MAD, 64 runs (164 atoms): 2,233 to 5,214 s each on 4 vCPUs (AMD EPYC, Intel Xeon).", "r²SCAN relaxation in VASP, 128 runs (164 atoms): 1,324 to 6,794 s each on 16 vCPUs (AMD EPYC, Intel Xeon).", "HSE06 single point in VASP, 4 runs (164 atoms): 1,535 to 2,508 s each on 16 vCPUs (AMD EPYC)."]}